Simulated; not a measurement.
{"formula": "Rb2KTlCl6", "space_group": "P2_1/c", "property": "electric field gradients and quadrupole couplings", "method": {"name": "r²SCAN+rVV10", "program": "dft", "known_error": "In our tests on 74 crystals, 83 quadrupole couplings of various elements lay typically 10% from the measured ones, and within 25% four times in five, though small ones can be far off."}, "notes": ["The gradients are for atoms at rest. Vzz is the tensor's principal value of largest size. A coupling is the size of eQVzz/h, for the isotope's tabulated quadrupole moment Q (Stone, IAEA, INDC(NDS)-0833, 2021). A site's number counts its element's sites in the structure's order.", "Spin–orbit coupling is left out, which can move the gradients at and beside Tl. In our tests it moved some heavy elements' by next to nothing, and Bi's in Bi₂Se₃ by over half.", "We haven't compared a gradient at Tl with measurement, so the known error doesn't cover it.", "The remaining notes are on the crystal's structure and ground state.", "The gap of a halide in r²SCAN+rVV10 is typically 25 to 35% too narrow, by our tests."], "structure": {"cell": {"a": 7.334, "b": 7.919, "c": 12.982, "beta": 124.19}, "sites": [["Rb", "4e", 0.2235, 0.0797, 0.7525], ["K", "2a", 0, 0, 0], ["Tl", "2d", 0.5, 0, 0.5], ["Cl", "4e", 0.1599, 0.1731, 0.4535], ["Cl", "4e", 0.2809, 0.717, 0.449], ["Cl", "4e", 0.3676, 0.0252, 0.2692]], "relaxed_in": "r²SCAN+rVV10", "starting_structure": "a calculated one from the Alexandria database"}, "values": {"sites": {"Rb": {"Vzz_1e21_V_per_m2": -1.8, "asymmetry": 0.21, "isotope": "87Rb", "quadrupole_coupling_size_MHz": 5.82, "highest_NQR_line_MHz": 2.93}, "K": {"Vzz_1e21_V_per_m2": 0.49, "asymmetry": 0.37, "isotope": "39K", "quadrupole_coupling_size_MHz": 0.709, "highest_NQR_line_MHz": 0.362}, "Tl": {"Vzz_1e21_V_per_m2": 2.78, "asymmetry": 0.5}, "Cl1": {"Vzz_1e21_V_per_m2": 13.0, "asymmetry": 0.06, "Vzz_axis": "towards a neighbouring Tl", "isotope": "35Cl", "quadrupole_coupling_size_MHz": 25.6, "highest_NQR_line_MHz": 12.8}, "Cl2": {"Vzz_1e21_V_per_m2": 12.7, "asymmetry": 0.12, "Vzz_axis": "towards a neighbouring Tl", "isotope": "35Cl", "quadrupole_coupling_size_MHz": 25.1, "highest_NQR_line_MHz": 12.6}, "Cl3": {"Vzz_1e21_V_per_m2": 13.4, "asymmetry": 0.08, "Vzz_axis": "towards a neighbouring Tl", "isotope": "35Cl", "quadrupole_coupling_size_MHz": 26.4, "highest_NQR_line_MHz": 13.2}}}, "ground_state": {"method": "r²SCAN+rVV10", "program": "dft", "energy_above_hull_meV_per_atom": 15, "magnetic_order": "none"}, "notes_on_the_results": {"notes": ["By Löwdin's projections, Cl1's p orbital along the axis of Vzz holds 1.70 electrons, and the two across it 1.94 each on average; Cl2's p orbital along the axis of Vzz holds 1.71 electrons, and the two across it 1.94 each on average; Cl3's p orbital along the axis of Vzz holds 1.70 electrons, and the two across it 1.94 each on average. These counts move charge from anions to cations, so they compare only between sites with like neighbours, and to about 0.03 electron. In our tests such counts followed large changes of a gradient, but not always those of about 10%."]}, "run_times": {"this_property": ["r²SCAN+rVV10 single point with electric field gradients (20 atoms, 72 k-points): 23 s on 16 vCPUs (Intel Xeon).", "r²SCAN+rVV10 single point (20 atoms, 72 k-points): 32 s on 16 vCPUs (Intel Xeon).", "Together these used 15 vCPU-minutes."]}}